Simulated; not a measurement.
{"formula": "Ca2PbSnTe4", "space_group": "I4/mmm", "property": "spin–orbit splittings at the band edges", "method": {"name": "r²SCAN with spin–orbit coupling", "program": "dft", "known_error": "In our tests on 11 semiconductors with no atom heavier than tellurium, r²SCAN's split-off energies were typically 5% under the measured ones (in Carrier and Wei, arXiv:cond-mat/0403409), while its gaps are usually too narrow, and its spin splittings have had only one test against measurement (Sakano et al., arXiv:1205.3005)."}, "notes": ["The bands, and so the gap, were made self-consistent with spin–orbit coupling, with no atom moved.", "The ground state's gap with the coupling is from another run, whose band edges were sought in another way.", "The remaining notes are on the crystal's structure and ground state.", "The ground state's two gaps alone don't show whether spin–orbit coupling has inverted the bands.", "Without spin–orbit coupling, the gap in r²SCAN+rVV10 of a compound of Pb, Bi or Po can be far wider than the real one, as it is in PbTe and Bi₂Te₃.", "With spin–orbit coupling a gap in r²SCAN+rVV10 is usually too narrow, unless the bands are inverted, so it needn't be nearer the real one than the gap without."], "structure": {"cell": {"a": 6.389, "c": 12.794}, "sites": [["Ca", "4d", 0, 0.5, 0.25], ["Pb", "2a", 0, 0, 0], ["Sn", "2b", 0, 0, 0.5], ["Te", "4c", 0, 0.5, 0], ["Te", "4e", 0, 0, 0.2531]], "relaxed_in": "r²SCAN+rVV10", "starting_structure": "a calculated one from the Alexandria database"}, "values": {"r²SCAN_gap_without_the_coupling_eV": 0.61, "r²SCAN_gap_with_the_coupling_eV": 0.0}, "ground_state": {"method": "r²SCAN+rVV10", "program": "dft", "energy_above_hull_meV_per_atom": 11, "magnetic_order": "none"}, "notes_on_the_results": {"notes": ["With the coupling any gap is under 0.05 eV in this functional, so there are no band edges to tell of."]}, "run_times": {"this_property": ["r²SCAN single point, 2 runs (8 atoms): 8 s (32 k-points) and 12 s (147 k-points) on 4 vCPUs (Intel Xeon).", "r²SCAN single point with band energies, 2 runs (8 atoms, 32 k-points): 13 s (bands at 14 k-points) and 19 s (bands at 40 k-points) on 4 vCPUs (Intel Xeon).", "r²SCAN+SOC single point with band energies (8 atoms, 32 k-points, with a search for the band edges over many further k-points): 10 s on 16 vCPUs (AMD EPYC).", "Together these used 6.1 vCPU-minutes."]}}